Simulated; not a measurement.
{"formula": "Mg2FeTa2O8", "space_group": "C2/c", "property": "orbital make-up of the electronic states", "method": {"name": "r²SCAN+U (U = 2.5 eV on Fe), with Löwdin's projections of the states", "program": "our DFT code", "known_error": "In our tests on eleven compounds of Cr to Ni, VASP's U, which acts on other orbitals than our DFT code's, gave the d states 1 to 9 points more of the valence edge, in one made the lowest empty state another band's, and moved the d states' centre up by up to 0.4 eV and the anion's p down by up to 0.6 in the five where those were compared, while another choice of orbitals often changes a share by 10 to 60% of itself."}, "notes": ["Our DFT code projects the states on free atoms' orbitals, made orthogonal by Löwdin's method, and our own script averages over energy, so counts and shares are approximate.", "A shell's centre is the mean energy of the middle 80% of its filled states, over all its element's atoms, and its marks are the means around their 10% and 90% points. Its count includes its share of the bonds, so a formally empty shell has one too.", "What a shell has below the lowest energy that is counted, as in the 2s bands of N, O and F, is left out, so its count can be short.", "Energies are from the valence-band top, and states are counted down to −12 eV. A shell may have gaps between its marks, so its centre is a mean and needn't be a level. Weight in a distant band can pull a mark far out, and the centre too.", "The U lowers the filled states of the shell that it acts on and raises the empty ones, so these figures depend on its size.", "The shares of the highest filled and the lowest empty state are means over any states that are degenerate with them. Those within 0.3 eV can differ, since a flatter band nearby can outweigh that state.", "The rest of the states lies in shells that aren't named, such as most elements' outer s, or in no orbital, as between the atoms. Most metals' empty p shells aren't projected on, so their neighbours' counts and shares take in part of that weight.", "These states are calculated without spin–orbit coupling, which would split Ta 5d.", "The remaining notes are on the crystal's structure and ground state.", "In our tests on oxides, the gap in r²SCAN with a U missed measured ones by 0.5 eV on average, and was about as often too wide as too narrow.", "r²SCAN+U can choose the wrong magnetic order, or give one to a crystal that really has none."], "caution": "The crystal's structure or ground state is in some doubt; see the notes after the results.", "values": {"filled_shells": {"Fe 3d": {"electrons_per_atom": 6.1, "centre_eV": -3.31, "lower_mark_eV": -6.2, "upper_mark_eV": -0.3}, "Ta 5d": {"electrons_per_atom": 2.4, "centre_eV": -5.48, "lower_mark_eV": -6.7, "upper_mark_eV": -3.3}, "O 2p": {"electrons_per_atom": 5.1, "centre_eV": -4.19, "lower_mark_eV": -6.4, "upper_mark_eV": -2.5}}, "shares_within_0.3_eV_of_the_valence_band_top_percent": {"Fe 3d": 91, "O 2p": 6, "Ta 5d": 2, "the rest": 1}, "shares_within_0.3_eV_of_the_conduction_band_bottom_percent": {"Ta 5d": 61, "Fe 3d": 22, "O 2p": 11, "the rest": 6}, "shares_of_the_highest_filled_state_percent": {"Fe 3d": 87, "O 2p": 10, "Ta 5d": 2, "the rest": 1}, "shares_of_the_lowest_empty_state_percent": {"Ta 5d": 62, "Fe 3d": 19, "O 2p": 12, "the rest": 7}, "other_spins_edge_below_the_valence_band_top_eV": 1.21, "other_spins_edge_above_the_conduction_band_bottom_eV": 0.27, "top_and_bottom_have_opposite_spins": false}, "structure": {"cell": {"a": 19.076, "b": 5.981, "c": 5.134, "beta": 89.41}, "sites": [["Mg", "8f", 0.2284, 0.1411, 0.2539], ["Fe", "4e", 0, 0.1509, 0.25], ["Ta", "8f", 0.1169, 0.3348, 0.7603], ["O", "8f", 0.0599, 0.1277, 0.9188], ["O", "8f", 0.0726, 0.3923, 0.427], ["O", "8f", 0.1874, 0.3967, 0.0471], ["O", "8f", 0.1914, 0.146, 0.6198]], "relaxed_in": "r²SCAN+U (U = 2.5 eV on Fe)", "starting_structure": "a calculated one from the Materials Project"}, "ground_state": {"method": "r²SCAN+U", "program": "our DFT code", "energy_above_hull_meV_per_atom": 12, "magnetic_order": "ferromagnetic", "kind_of_order_is_decided_in_this_method": false}, "notes_on_the_results": {"notes": ["The remaining notes are on the crystal's structure and ground state.", "The lowest calculated mixture of competing phases rests on the fitted energy of Fe, with which that metal's compounds are usually off by 0.1 eV for each of its atoms, and seldom by over 0.3. Alloys and other metal-rich compounds of Fe are left out in r²SCAN+U, and one of them might lower the mixture.", "The magnetic order is undecided, since the lowest states are too close to rank with confidence.", "The gap depends on the order: in r²SCAN+U and on the same k-points, another state, with opposed spins and no net moment, has a gap that is 0.09 eV wider.", "The electrons with a U may settle in several states, and this is the lowest that a search found in this cell."]}, "run_times": {"this_property": ["Our DFT code, r²SCAN+U single point with density of states (26 atoms, 5×5×5 k-mesh, 1,100-point k-mesh for the density of states, spin-polarised): 7.0 min on 16 vCPUs (AMD EPYC)."]}}